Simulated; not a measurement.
{"formula": "AgZn2In", "space_group": "Cm", "property": "electric field gradients and quadrupole couplings", "method": {"name": "r²SCAN", "program": "dft", "known_error": "In our tests on 74 crystals, 83 quadrupole couplings of various elements lay typically 10% from the measured ones, and within 25% four times in five, though small ones can be far off."}, "notes": ["The gradients are for atoms at rest. Vzz is the tensor's principal value of largest size. A coupling is the size of eQVzz/h, for the isotope's tabulated quadrupole moment Q (Stone, IAEA, INDC(NDS)-0833, 2021). A site's number counts its element's sites in the structure's order.", "Spin–orbit coupling is left out, which can move the gradients at and beside In. In our tests it moved some heavy elements' by next to nothing, and Bi's in Bi₂Se₃ by over half."], "caution": "Some of these results are doubtful; see the notes after them.", "structure": {"cell": {"a": 8.886, "b": 3.649, "c": 4.582, "beta": 103.43}, "sites": [["Ag", "2a", 0, 0, 0], ["Zn", "2a", 0.2572, 0, 0.7802], ["Zn", "2a", 0.5127, 0, 0.5597], ["In", "2a", 0.7546, 0, 0.2846]], "relaxed_in": "r²SCAN", "starting_structure": "a calculated one from the Alexandria database"}, "values": {"sites": {"Ag": {"Vzz_1e21_V_per_m2": -7.15, "asymmetry": 0.08}, "Zn1": {"Vzz_1e21_V_per_m2": -4.66, "asymmetry": 0.05, "isotope": "67Zn", "quadrupole_coupling_size_MHz": 13.8, "highest_NQR_line_MHz": 4.12}, "Zn2": {"Vzz_1e21_V_per_m2": -4.08, "asymmetry": 0.11, "isotope": "67Zn", "quadrupole_coupling_size_MHz": 12.0, "highest_NQR_line_MHz": 3.61}, "In": {"Vzz_1e21_V_per_m2": -15.0, "asymmetry": 0.02, "Vzz_axis": "along its bonds to Ag and Zn", "isotope": "115In", "quadrupole_coupling_size_MHz": 280, "highest_NQR_line_MHz": 46.7}}}, "ground_state": {"method": "r²SCAN", "program": "dft", "energy_above_hull_meV_per_atom": 106, "magnetic_order": "none"}, "notes_on_the_results": {"notes": ["By Löwdin's projections, In's p orbital along the axis of Vzz holds 1.17 electrons, and the two across it 0.91 each on average. These counts move charge from anions to cations, so they compare only between sites with like neighbours, and to about 0.03 electron. In our tests such counts followed large changes of a gradient, but not always those of about 10%.", "At Ag, Zn1 and Zn2, a coarser mesh of k-points may change the gradient by up to a quarter, or by 0.04 × 10²¹ V/m² where it is small."]}, "run_times": {"this_property": ["r²SCAN single point with electric field gradients, 2 runs (4 atoms): 34 s (5,760 k-points) and 78 s (16,875 k-points) on 16 vCPUs (AMD EPYC).", "r²SCAN single point (4 atoms, 2,880 k-points): 23 s on 16 vCPUs (AMD EPYC).", "Together these used 36 vCPU-minutes."]}}